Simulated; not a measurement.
{"formula": "Sc3Zr13", "space_group": "Amm2", "property": "plasma frequency and Fermi velocity", "method": {"name": "r²SCAN", "program": "The DFT code and BoltzTraP2 26.3.1", "known_error": "In our tests on 28 metals, its plasma frequencies missed the measured ones by 13% in the median and were mostly too high, most of all in the magnets Fe and FeSn, at 1.7 and 2.6 times the measured."}, "notes": ["BoltzTraP2 interpolated the bands from 1658 irreducible k-points. The sums over the Fermi surface are at 300 K, without spin–orbit coupling. The plasma frequency is Drude's, unscreened. All electrons are taken to have one mean free path λ, which isn't calculated. Correlations that make electrons heavier are left out."], "structure": {"cell": {"a": 9.071, "b": 9.117, "c": 9.081}, "sites": [["Sc", "2a", 0, 0, 0], ["Sc", "4c", 0.2516, 0, 0.2537], ["Zr", "2a", 0, 0, 0.5059], ["Zr", "2b", 0.5, 0, 0.0018], ["Zr", "2b", 0.5, 0, 0.5015], ["Zr", "4c", 0.2507, 0, 0.7528], ["Zr", "4d", 0, 0.2435, 0.7542], ["Zr", "4e", 0.5, 0.2495, 0.2524], ["Zr", "8f", 0.251, 0.2477, 0.5018]], "relaxed_in": "r²SCAN", "starting_structure": "a calculated one from the Alexandria database"}, "values": {"plasma_frequency_eV": 3.72, "rms_fermi_velocity_1e5_m_per_s": 2.89, "resistivity_times_mean_free_path_1e-16_ohm_m2": 11.2, "lowest_plasma_frequency_eV": 3.63, "highest_plasma_frequency_eV": 3.8, "resistivity_times_mean_free_path_along_best_axis_1e-16_ohm_m2": 10.2, "resistivity_times_mean_free_path_along_worst_axis_1e-16_ohm_m2": 13.2}, "ground_state": {"method": "r²SCAN", "program": "dft", "energy_above_hull_meV_per_atom": 85, "magnetic_order": "none"}, "notes_on_the_results": {"notes": ["The plasma frequency is 3.80 eV along b, 3.72 along c and 3.63 along a, with a root mean square of 3.72. On their own k-mesh, these sums have 1.48 states per eV and atom at the Fermi level.", "The resistivity times λ is 10.2 × 10⁻¹⁶ Ω m² along b, 10.5 along c and 13.2 along a, with a harmonic mean of 11.2.", "The remaining notes are on the crystal's structure and ground state.", "Another structure of this formula, one from Alexandria in space group Amm2 too but with its atoms arranged differently, lies 64 meV per atom below the crystal."]}, "run_times": {"this_property": ["r²SCAN single point with band energies, 10 runs (16 atoms, 108 k-points): from 30 s (bands at 42 k-points) to 3.1 min (bands at 829 k-points) on 16 vCPUs (Intel Xeon), summing to 18 min.", "BoltzTraP2, band interpolation and Boltzmann transport, 5 runs (16 atoms, 23 bands): from 4 s (244 irreducible k-points) to 20 s (1,658 irreducible k-points) on 4 vCPUs (AMD EPYC), summing to 44 s.", "Together these used 4.8 vCPU-hours."]}}